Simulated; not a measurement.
{"formula": "SrSn(PO4)2", "space_group": "C2/c", "property": "surface energy and band edges", "of": {"face": "(3 1 1)", "termination": "half a plane of O, with half a plane of O at 0.18 Å and O at 0.56 Å beneath it as cut"}, "method": {"name": "r²SCAN on a slab, with HSE06 for the band edges that are marked so", "program": "dft", "known_error": "In our tests on ten faces, ionisation energies were on average 0.4 eV off in HSE06 and 0.8 in r²SCAN, and up to 1.1 and 1.7 too low (MgO), and seven faces' affinities 0.3 and 0.4 eV off on average, and up to 0.9 and 1.2; the surface energy is untested."}, "notes": ["The band edges are the crystal's own, and leave out the face's states in the gap.", "The cut isn't flat, but goes round some atoms.", "The cut breaks 9.0 Sr–O (2.61 to 2.74 Å) and 3.6 Sn–O (2.06 to 2.07 Å) bonds per nm², for the two new faces together.", "The slab is bare and stoichiometric. A learned potential (PET-OMat) chose its cut and starting positions, from which r²SCAN relaxed it, with its middle held. A reconstruction may have been missed.", "The values leave out spin–orbit coupling.", "The remaining notes are on the crystal's structure and ground state.", "The gap in r²SCAN is typically 20 to 30% too narrow, by our tests."], "structure": {"cell": {"a": 16.746, "b": 5.24, "c": 8.133, "beta": 115.98}, "sites": [["Sr", "4e", 0, 0.6796, 0.25], ["Sn", "4c", 0.25, 0.25, 0], ["P", "8f", 0.1416, 0.2383, 0.258], ["O", "8f", 0.0513, 0.2801, 0.1012], ["O", "8f", 0.1416, 0.0197, 0.8544], ["O", "8f", 0.1584, 0.459, 0.3983], ["O", "8f", 0.2209, 0.2297, 0.2127]], "relaxed_in": "r²SCAN", "starting_structure": "a measured one from the Crystallography Open Database", "slab": {"atoms": 144, "thickness_A": 17.4, "surface_cell": {"a": 9.67, "b": 11.48, "gamma": 84.1}}}, "values": {"surface_energy_J_per_m2": 0.79, "ionisation_energy_eV": 8.26, "electron_affinity_eV": 3.58, "ionisation_energy_hse06_eV": 9.12, "electron_affinity_hse06_eV": 3.29, "gap_at_face_eV": 3.64, "filled_surface_states_above_valence_top_eV": 0.68, "empty_surface_states_below_conduction_bottom_eV": 0.36, "tensile_surface_stress_averaged_over_directions_N_per_m": 1.4, "outer_atoms_move_out_from_slab_middle_A": {"O": -0.1}}, "ground_state": {"method": "r²SCAN", "program": "dft", "energy_above_hull_meV_per_atom": 0, "magnetic_order": "none"}, "run_times": {"this_property": ["The learned potential PET-OMat, first guess at the structure, which DFT may not use (24 atoms): 12 s on 4 vCPUs (AMD EPYC).", "The learned potential PET-OMat, screening and relaxations of candidate slabs, 4 runs: from 6.0 min (at most 128 atoms, 1 face) to 25 min (at most 128 atoms, 14 faces) on 16 vCPUs, summing to 44 min.", "r²SCAN relaxation in a fixed cell, 8 runs (4 k-points, cell with vacuum): from 57 s (96 atoms, 5 steps) to 2.8 min (144 atoms, 6 steps) on 16 vCPUs (AMD EPYC), summing to 15 min.", "r²SCAN single point, 16 runs: from 12 s (48 atoms, 24 k-points) to 2.2 min (144 atoms, 8 k-points, cell with vacuum) on 16 vCPUs (AMD EPYC), summing to 14 min.", "r²SCAN single point (24 atoms, 54 k-points): 30 s on 4 vCPUs (AMD EPYC).", "r²SCAN single point with band energies, 4 runs (144 atoms, cell with vacuum): from 2.5 min (6 k-points, bands at 14 k-points) to 5.2 min (8 k-points, bands at 18 k-points) on 16 vCPUs (AMD EPYC), summing to 14 min.", "r²SCAN single point with band energies, 2 runs (24 atoms, bands at 1 k-point): 10 s (16 k-points) and 13 s (36 k-points) on 4 vCPUs (AMD EPYC).", "HSE06 single point (24 atoms, 16 k-points): 12 s on 16 vCPUs (AMD EPYC).", "HSE06 single point, 4 runs (96 atoms, cell with vacuum): from 21 min (3 k-points) to 2.4 h (4 k-points) on 32 vCPUs (AMD EPYC), summing to 5.4 h.", "Together these used 197 vCPU-hours.", "These runs were for 4 cuts of its faces together."]}}